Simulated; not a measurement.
{"formula": "ScTi4Rh5", "space_group": "P4/mmm", "property": "orbital make-up of the electronic states", "method": {"name": "r²SCAN, with Löwdin's projections of the states", "program": "our DFT code", "known_error": "In our tests on 61 crystals, our DFT code and VASP agreed within 0.05 eV on a centre and 1 point on a share nine times in ten, but another choice of orbitals often changes a share by 10 to 60% of itself, and typically moves a centre by 0.1 eV, or by 0.3 for an early metal's d and 0.7 for a metal's p."}, "notes": ["Our DFT code projects the states on free atoms' orbitals, made orthogonal by Löwdin's method, and our own script averages over energy, so counts and shares are approximate.", "A shell's centre is the mean energy of the middle 80% of its filled states, over all its element's atoms, and its marks are the means around their 10% and 90% points. Its count includes its share of the bonds, so a formally empty shell has one too.", "Energies are from the Fermi level, and states are counted down to −12 eV, or −17 for Sc 3d and Ti 3d. A shell may have gaps between its marks, so its centre is a mean and needn't be a level. Weight in a distant band can pull a mark far out, and the centre too.", "Densities of states are of both spins, and are converged to about 5%, except beside narrow peaks and in dips. Those at the Fermi level are averaged over about 0.1 eV, so beside a steep edge they take in its tail.", "The rest of the states lies in shells that aren't named, such as most elements' outer s, or in no orbital, as between the atoms. Most metals' empty p shells aren't projected on, so their neighbours' counts and shares take in part of that weight.", "The d shell of Sc is wide enough to take in part of the neighbours' states, so its weight in the filled states and at the Fermi level can be too high."], "values": {"filled_shells": {"Sc 3d": {"electrons_per_atom": 1.8, "centre_eV": -2.54, "lower_mark_eV": -4.5, "upper_mark_eV": -0.5}, "Ti 3d": {"electrons_per_atom": 2.7, "centre_eV": -2.91, "lower_mark_eV": -5.0, "upper_mark_eV": -0.4}, "Rh 4d": {"electrons_per_atom": 8.3, "centre_eV": -3.52, "lower_mark_eV": -4.9, "upper_mark_eV": -1.9}}, "states_at_the_fermi_level_per_eV_per_atom": 1.04, "mean_states_per_eV_per_atom_in_ranges_from_the_fermi_level": {"−1.5 to 0 eV": 0.46, "−0.3 to 0 eV": 0.65, "0 to 0.3 eV": 1.49, "0 to 1.5 eV": 1.6}, "shares_at_the_fermi_level_percent": {"Ti 3d": 56, "Rh 4d": 31, "Sc 3d": 4, "the rest": 9}, "states_at_the_fermi_level_per_eV_per_atom_of_its_element": {"Sc 3d": 0.43, "Ti 3d": 1.46, "Rh 4d": 0.63}}, "structure": {"cell": {"a": 3.028, "c": 16.516}, "sites": [["Sc", "1a", 0, 0, 0], ["Ti", "2g", 0, 0, 0.2058], ["Ti", "2g", 0, 0, 0.4023], ["Rh", "1d", 0.5, 0.5, 0.5], ["Rh", "2h", 0.5, 0.5, 0.1147], ["Rh", "2h", 0.5, 0.5, 0.3061]], "relaxed_in": "r²SCAN", "starting_structure": "a calculated one from the Alexandria database"}, "ground_state": {"method": "r²SCAN", "program": "our DFT code", "energy_above_hull_meV_per_atom": 26, "magnetic_order": "none"}, "notes_on_the_results": {"notes": ["Within 1.5 eV of the Fermi level the density of states, per eV and atom and averaged over about 0.1 eV, is highest (1.91) at +1.05 eV. Within 1.5 eV of the Fermi level it is lowest (0.27) at −1.10 eV."]}, "run_times": {"this_property": ["Our DFT code, r²SCAN single point with density of states (10 atoms, 432 k-points, 1,936-point k-mesh for the density of states): 19 s on 16 vCPUs (AMD EPYC)."]}}